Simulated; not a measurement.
{"material": "amorphous Ba₀.₇Ta₀.₃O₁.₄₅ on 4H-SiC", "family": "amorphous insulators on GaN and silicon carbide", "design": {"channel": "4H-SiC", "host": "Ba", "guest": "Ta", "share": 0.3, "nitrogen": 0}, "what": "one periodic stack of amorphous Ba₀.₇Ta₀.₃O₁.₄₅ and 4H-SiC(0001), with two interfaces", "formula": "Ba24Ta10C120H24O61Si120", "method": "Quenched from the melt with the learned potential PET-MAD, and partly relaxed in r²SCAN with the channel's inner planes held. The barriers use this stack's line-up, HSE06 edges for the channel, and dielectric-dependent PBE0 edges for the vibrating glass. The channel is two mirrored halves, whose backs are capped with hydrogen and face each other across a gap.", "check_against_measurements": {"summary": "Barriers for holes were compared with 18 photoemission values from three groups, mostly of simple oxides on GaN. A change of insulator within one group's values was 0.63 eV off, against 1.03 eV for predicting no change, but among the metal oxides alone it was hardly better than predicting no change. Barriers for electrons failed the same check (1.6 eV off, no better than no change), and oxynitrides, the interface's own dipole and the other properties are unchecked.", "properties": {"barrier for holes": {"bar": "missed, with an error in a change of 0.63 eV, where 0.5 was allowed and predicting no change gives 1.03", "least_change_taken_as_resolved": "0.65 eV"}}, "failed": {"barrier for electrons": "an error in a change of 1.63 eV, against a bar of 0.50 and 1.60 for predicting no change"}}, "known_limit": "Against 12 measured cases on GaN and SiC, ten of this method's conduction edges were within about 0.8 eV, as often high as low. MgO's was about 3 eV too low, and that of an oxide of Al and Ti 1.5 eV too high. So a change in the barrier for electrons between insulators was no better than predicting none.", "caveats": ["By our own rule, a cell is partly crystallised if its cations' strongest Bragg peak is over half a perfect crystal's. Glassy ones have 0.15 to 0.4 of it, and some lie between.", "The hybrid's gaps of these glasses can miss those of real films by about 2 eV either way. Silica's is 9.9 eV against a measured 8.9 (Afanas'ev and Stesmans, 2000), and MgO's barriers on GaN are 2.3 eV for holes and 0.1 for electrons, against a measured 1.2 and 2.8 (Supardan and colleagues, 2019)."], "quench_ps": 13.8, "partly_crystallised": false, "strongest_bragg_peak_of_the_cations": 0.341, "barriers_ev": {"electrons": 0.142, "holes": 1.831}, "r2scan_gap_at_one_k_point_ev": 1.039, "largest_force_left_ev_angstrom": 0.176, "structure_from_learned_potential": {"lattice_angstrom": [[9.228, 5.328, 0.0], [-9.228, 5.328, 0.0], [0.0, 0.0, 49.192]], "sites_fractional": [["Si", 0.9957, 0.4974, 0.5576], ["Si", 0.1652, 0.8353, 0.5585], ["Si", 0.0003, 0.0054, 0.5605], ["Si", 0.1641, 0.3332, 0.5583], ["Si", 0.329, 0.665, 0.5595], ["Si", 0.3399, 0.1717, 0.5582], ["Si", 0.5055, 0.5054, 0.559], ["Si", 0.6651, 0.8387, 0.5582], ["Si", 0.4953, 0.9986, 0.5568], ["Si", 0.6661, 0.3356, 0.5449], ["Si", 0.8335, 0.6699, 0.5593], ["Si", 0.8341, 0.1692, 0.5577], ["C", 0.1634, 0.6661, 0.5451], ["C", 0.3325, 0.002, 0.5444], ["C", 0.1687, 0.1683, 0.5458], ["C", 0.334, 0.4998, 0.5459], ["C", 0.4965, 0.8327, 0.5447], ["C", 0.5004, 0.3382, 0.543], ["C", 0.6683, 0.672, 0.5454], ["C", 0.8339, 0.0033, 0.545], ["C", 0.666, 0.1665, 0.544], ["C", 0.8332, 0.5037, 0.5434], ["C", 0.9986, 0.8369, 0.5459], ["C", 0.9988, 0.3332, 0.5442], ["Si", 0.1666, 0.6666, 0.5067], ["Si", 0.3321, 0.9994, 0.5063], ["Si", 0.1663, 0.1662, 0.5069], ["Si", 0.3334, 0.5003, 0.507], ["Si", 0.4985, 0.8322, 0.5064], ["Si", 0.4982, 0.3344, 0.5047], ["Si", 0.6671, 0.6684, 0.5068], ["Si", 0.8343, 0.0004, 0.5066], ["Si", 0.6667, 0.1648, 0.5048], ["Si", 0.8351, 0.5028, 0.5048], ["Si", 0.9995, 0.8347, 0.5071], ["Si", 0.0006, 0.3332, 0.5062], ["C", 0.1667, 0.5, 0.4932], ["C", 0.3333, 0.8333, 0.4932], ["C", 0.1667, 1.0, 0.4932], ["C", 0.3333, 0.3333, 0.4932], ["C", 0.5, 0.6667, 0.4932], ["C", 0.5, 0.1667, 0.4932], ["C", 0.6667, 0.5, 0.4932], ["C", 0.8333, 0.8333, 0.4932], ["C", 0.6667, 1.0, 0.4932], ["C", 0.8333, 0.3333, 0.4932], ["C", 0.0, 0.6667, 0.4932], ["C", 0.0, 0.1667, 0.4932], ["Si", 0.1667, 0.5, 0.4547], ["Si", 0.3333, 0.8333, 0.4547], ["Si", 0.1667, 1.0, 0.4547], ["Si", 0.3333, 0.3333, 0.4547], ["Si", 0.5, 0.6667, 0.4547], ["Si", 0.5, 0.1667, 0.4547], ["Si", 0.6667, 0.5, 0.4547], ["Si", 0.8333, 0.8333, 0.4547], ["Si", 0.6667, 1.0, 0.4547], ["Si", 0.8333, 0.3333, 0.4547], ["Si", 0.0, 0.6667, 0.4547], ["Si", 0.0, 0.1667, 0.4547], ["C", 0.1667, 0.6667, 0.4419], ["C", 0.3333, 0.0, 0.4419], ["C", 0.1667, 0.1667, 0.4419], ["C", 0.3333, 0.5, 0.4419], ["C", 0.5, 0.8333, 0.4419], ["C", 0.5, 0.3333, 0.4419], ["C", 0.6667, 0.6667, 0.4419], ["C", 0.8333, 0.0, 0.4419], ["C", 0.6667, 0.1667, 0.4419], ["C", 0.8333, 0.5, 0.4419], ["C", 0.0, 0.8333, 0.4419], ["C", 0.0, 0.3333, 0.4419], ["Si", 0.1667, 0.6667, 0.4035], ["Si", 0.3333, 0.0, 0.4035], ["Si", 0.1667, 0.1667, 0.4035], ["Si", 0.3333, 0.5, 0.4035], ["Si", 0.5, 0.8333, 0.4035], ["Si", 0.5, 0.3333, 0.4035], ["Si", 0.6667, 0.6667, 0.4035], ["Si", 0.8333, 0.0, 0.4035], ["Si", 0.6667, 0.1667, 0.4035], ["Si", 0.8333, 0.5, 0.4035], ["Si", 0.0, 0.8333, 0.4035], ["Si", 0.0, 0.3333, 0.4035], ["C", 1.0, 0.5, 0.3908], ["C", 0.1667, 0.8333, 0.3908], ["C", 0.0, 0.0, 0.3908], ["C", 0.1667, 0.3333, 0.3908], ["C", 0.3333, 0.6667, 0.3908], ["C", 0.3333, 0.1667, 0.3908], ["C", 0.5, 0.5, 0.3908], ["C", 0.6667, 0.8333, 0.3908], ["C", 0.5, 1.0, 0.3908], ["C", 0.6667, 0.3333, 0.3908], ["C", 0.8333, 0.6667, 0.3908], ["C", 0.8333, 0.1667, 0.3908], ["Si", 1.0, 0.5, 0.3523], ["Si", 0.1667, 0.8333, 0.3523], ["Si", 0.0, 0.0, 0.3523], ["Si", 0.1667, 0.3333, 0.3523], ["Si", 0.3333, 0.6667, 0.3523], ["Si", 0.3333, 0.1667, 0.3523], ["Si", 0.5, 0.5, 0.3523], ["Si", 0.6667, 0.8333, 0.3523], ["Si", 0.5, 1.0, 0.3523], ["Si", 0.6667, 0.3333, 0.3523], ["Si", 0.8333, 0.6667, 0.3523], ["Si", 0.8333, 0.1667, 0.3523], ["C", 0.1667, 0.6667, 0.3395], ["C", 0.3333, 0.0, 0.3395], ["C", 0.1667, 0.1667, 0.3395], ["C", 0.3333, 0.5, 0.3395], ["C", 0.5, 0.8333, 0.3395], ["C", 0.5, 0.3333, 0.3395], ["C", 0.6667, 0.6667, 0.3395], ["C", 0.8333, 0.0, 0.3395], ["C", 0.6667, 0.1667, 0.3395], ["C", 0.8333, 0.5, 0.3395], ["C", 0.0, 0.8333, 0.3395], ["C", 0.0, 0.3333, 0.3395], ["H", 0.1667, 0.6667, 0.3178], ["H", 0.3333, 0.0, 0.3178], ["H", 0.1667, 0.1667, 0.3178], ["H", 0.3333, 0.5, 0.3178], ["H", 0.5, 0.8333, 0.3178], ["H", 0.5, 0.3333, 0.3178], ["H", 0.6667, 0.6667, 0.3178], ["H", 0.8333, 0.0, 0.3178], ["H", 0.6667, 0.1667, 0.3178], ["H", 0.8333, 0.5, 0.3178], ["H", 0.0, 0.8333, 0.3178], ["H", 0.0, 0.3333, 0.3178], ["Si", 0.9975, 0.5019, 0.0106], ["Si", 0.1688, 0.8375, 0.9984], ["Si", 0.9973, 0.0034, 0.9983], ["Si", 0.1692, 0.3362, 0.9988], ["Si", 0.3264, 0.6618, 0.9989], ["Si", 0.3329, 0.1733, 0.9983], ["Si", 0.5004, 0.5044, 0.9964], ["Si", 0.6694, 0.8396, 0.9994], ["Si", 0.4987, 0.9996, 0.0083], ["Si", 0.6625, 0.3321, 0.9975], ["Si", 0.8391, 0.6709, 0.9977], ["Si", 0.8328, 0.1654, 0.9997], ["C", 0.1655, 0.67, 0.0135], ["C", 0.3335, 0.0041, 0.0128], ["C", 0.1651, 0.168, 0.0122], ["C", 0.3343, 0.5016, 0.0124], ["C", 0.4963, 0.8304, 0.0127], ["C", 0.5008, 0.3374, 0.0115], ["C", 0.6694, 0.6702, 0.0108], ["C", 0.8336, 0.0029, 0.0135], ["C", 0.6669, 0.1681, 0.0126], ["C", 0.8283, 0.4991, 0.0128], ["C", 0.0025, 0.8375, 0.0117], ["C", 0.9991, 0.334, 0.013], ["Si", 0.1675, 0.6682, 0.0521], ["Si", 0.3323, 0.0013, 0.0517], ["Si", 0.1668, 0.1672, 0.0504], ["Si", 0.3343, 0.4997, 0.0504], ["Si", 0.4996, 0.8315, 0.0517], ["Si", 0.4997, 0.3347, 0.0501], ["Si", 0.6674, 0.6673, 0.0499], ["Si", 0.8338, 1.0, 0.0512], ["Si", 0.6671, 0.1676, 0.0517], ["Si", 0.8307, 0.5002, 0.0518], ["Si", 0.0, 0.8345, 0.0503], ["Si", 0.0004, 0.332, 0.052], ["C", 0.1667, 0.5, 0.0639], ["C", 0.3333, 0.8333, 0.0639], ["C", 0.1667, 1.0, 0.0639], ["C", 0.3333, 0.3333, 0.0639], ["C", 0.5, 0.6667, 0.0639], ["C", 0.5, 0.1667, 0.0639], ["C", 0.6667, 0.5, 0.0639], ["C", 0.8333, 0.8333, 0.0639], ["C", 0.6667, 1.0, 0.0639], ["C", 0.8333, 0.3333, 0.0639], ["C", 0.0, 0.6667, 0.0639], ["C", 0.0, 0.1667, 0.0639], ["Si", 0.1667, 0.5, 0.1024], ["Si", 0.3333, 0.8333, 0.1024], ["Si", 0.1667, 1.0, 0.1024], ["Si", 0.3333, 0.3333, 0.1024], ["Si", 0.5, 0.6667, 0.1024], ["Si", 0.5, 0.1667, 0.1024], ["Si", 0.6667, 0.5, 0.1024], ["Si", 0.8333, 0.8333, 0.1024], ["Si", 0.6667, 1.0, 0.1024], ["Si", 0.8333, 0.3333, 0.1024], ["Si", 0.0, 0.6667, 0.1024], ["Si", 0.0, 0.1667, 0.1024], ["C", 0.1667, 0.6667, 0.1152], ["C", 0.3333, 0.0, 0.1152], ["C", 0.1667, 0.1667, 0.1152], ["C", 0.3333, 0.5, 0.1152], ["C", 0.5, 0.8333, 0.1152], ["C", 0.5, 0.3333, 0.1152], ["C", 0.6667, 0.6667, 0.1152], ["C", 0.8333, 0.0, 0.1152], ["C", 0.6667, 0.1667, 0.1152], ["C", 0.8333, 0.5, 0.1152], ["C", 0.0, 0.8333, 0.1152], ["C", 0.0, 0.3333, 0.1152], ["Si", 0.1667, 0.6667, 0.1536], ["Si", 0.3333, 0.0, 0.1536], ["Si", 0.1667, 0.1667, 0.1536], ["Si", 0.3333, 0.5, 0.1536], ["Si", 0.5, 0.8333, 0.1536], ["Si", 0.5, 0.3333, 0.1536], ["Si", 0.6667, 0.6667, 0.1536], ["Si", 0.8333, 0.0, 0.1536], ["Si", 0.6667, 0.1667, 0.1536], ["Si", 0.8333, 0.5, 0.1536], ["Si", 0.0, 0.8333, 0.1536], ["Si", 0.0, 0.3333, 0.1536], ["C", 1.0, 0.5, 0.1662], ["C", 0.1667, 0.8333, 0.1662], ["C", 0.0, 0.0, 0.1662], ["C", 0.1667, 0.3333, 0.1662], ["C", 0.3333, 0.6667, 0.1662], ["C", 0.3333, 0.1667, 0.1662], ["C", 0.5, 0.5, 0.1662], ["C", 0.6667, 0.8333, 0.1662], ["C", 0.5, 1.0, 0.1662], ["C", 0.6667, 0.3333, 0.1662], ["C", 0.8333, 0.6667, 0.1662], ["C", 0.8333, 0.1667, 0.1662], ["Si", 1.0, 0.5, 0.2047], ["Si", 0.1667, 0.8333, 0.2047], ["Si", 0.0, 0.0, 0.2047], ["Si", 0.1667, 0.3333, 0.2047], ["Si", 0.3333, 0.6667, 0.2047], ["Si", 0.3333, 0.1667, 0.2047], ["Si", 0.5, 0.5, 0.2047], ["Si", 0.6667, 0.8333, 0.2047], ["Si", 0.5, 1.0, 0.2047], ["Si", 0.6667, 0.3333, 0.2047], ["Si", 0.8333, 0.6667, 0.2047], ["Si", 0.8333, 0.1667, 0.2047], ["C", 0.1667, 0.6667, 0.2176], ["C", 0.3333, 0.0, 0.2176], ["C", 0.1667, 0.1667, 0.2176], ["C", 0.3333, 0.5, 0.2176], ["C", 0.5, 0.8333, 0.2176], ["C", 0.5, 0.3333, 0.2176], ["C", 0.6667, 0.6667, 0.2176], ["C", 0.8333, 0.0, 0.2176], ["C", 0.6667, 0.1667, 0.2176], ["C", 0.8333, 0.5, 0.2176], ["C", 0.0, 0.8333, 0.2176], ["C", 0.0, 0.3333, 0.2176], ["H", 0.1667, 0.6667, 0.2393], ["H", 0.3333, 0.0, 0.2393], ["H", 0.1667, 0.1667, 0.2393], ["H", 0.3333, 0.5, 0.2393], ["H", 0.5, 0.8333, 0.2393], ["H", 0.5, 0.3333, 0.2393], ["H", 0.6667, 0.6667, 0.2393], ["H", 0.8333, 0.0, 0.2393], ["H", 0.6667, 0.1667, 0.2393], ["H", 0.8333, 0.5, 0.2393], ["H", 0.0, 0.8333, 0.2393], ["H", 0.0, 0.3333, 0.2393], ["Ba", 0.2789, 0.2132, 0.7142], ["O", 0.193, 0.8462, 0.9665], ["Ba", 0.4448, 0.052, 0.9387], ["O", 0.8951, 0.6795, 0.8878], ["O", 0.9631, 0.4783, 0.5896], ["O", 0.4924, 0.9121, 0.8363], ["Ba", 0.0002, 0.3844, 0.6951], ["O", 0.2492, 0.1005, 0.8002], ["O", 0.5601, 0.2149, 0.8304], ["O", 0.452, 0.1543, 0.7384], ["O", 0.7392, 0.3521, 0.7149], ["O", 0.7146, 0.3632, 0.7716], ["O", 0.8661, 0.4268, 0.9053], ["O", 0.8007, 0.1542, 0.8222], ["O", 0.6964, 0.6287, 0.8156], ["Ba", 0.6856, 0.3604, 0.6076], ["O", 0.5846, 0.5714, 0.7278], ["O", 0.0067, 0.8258, 0.66], ["O", 0.7177, 0.0985, 0.732], ["O", 0.3785, 0.1966, 0.5899], ["Ta", 0.2127, 0.4975, 0.767], ["O", 0.4999, 0.5103, 0.9636], ["O", 0.6274, 0.1446, 0.6377], ["O", 0.6687, 0.3245, 0.9652], ["O", 0.2975, 0.4531, 0.6963], ["Ta", 0.6026, 0.0801, 0.8165], ["O", 0.575, 0.5899, 0.6653], ["Ba", 0.9218, 0.4569, 0.8099], ["O", 0.0046, 0.4406, 0.8585], ["O", 0.1356, 0.2029, 0.6429], ["Ba", 0.614, 0.8496, 0.754], ["O", 0.1566, 0.3394, 0.9667], ["Ta", 0.4932, 0.5992, 0.6979], ["O", 0.3424, 0.695, 0.7652], ["O", 0.6677, 0.8664, 0.9673], ["O", 0.6633, 0.0182, 0.9202], ["Ba", 0.4758, 0.3423, 0.7926], ["Ta", 0.8191, 0.0162, 0.9384], ["Ta", 0.6346, 0.9966, 0.6173], ["O", 0.9988, 0.3584, 0.6405], ["O", 0.9557, 0.9103, 0.8323], ["Ta", 0.011, 0.5913, 0.8817], ["O", 0.8315, 0.6514, 0.5918], ["O", 0.0761, 0.8965, 0.7228], ["O", 0.6624, 0.8572, 0.5911], ["O", 0.1719, 0.4552, 0.8038], ["O", 0.4698, 0.5894, 0.8853], ["O", 0.1281, 0.7249, 0.8526], ["Ba", 0.475, 0.7137, 0.9292], ["O", 0.5203, 0.8485, 0.6406], ["O", 0.8225, 0.1693, 0.5911], ["Ba", 0.2563, 0.9123, 0.7687], ["O", 0.1696, 0.8419, 0.5911], ["O", 0.2991, 0.9885, 0.6806], ["Ba", 0.7826, 0.7793, 0.6296], ["O", 0.0386, 0.4567, 0.7517], ["Ba", 0.0484, 0.8688, 0.9284], ["Ba", 0.3615, 0.4967, 0.6263], ["O", 0.9824, 0.7082, 0.7873], ["Ba", 0.2294, 0.0381, 0.6258], ["Ta", 0.1167, 0.838, 0.6897], ["Ba", 0.2516, 0.9965, 0.8522], ["Ba", 0.6904, 0.5127, 0.9288], ["Ba", 0.8438, 0.6013, 0.7371], ["O", 0.5235, 0.5, 0.5914], ["Ba", 0.7249, 0.7586, 0.8694], ["O", 0.3052, 0.6575, 0.9671], ["O", 0.3196, 0.6552, 0.5921], ["Ba", 0.2577, 0.2793, 0.9259], ["O", 0.836, 0.1684, 0.9671], ["O", 0.2891, 0.0762, 0.9036], ["O", 0.5545, 0.0505, 0.7793], ["O", 0.7885, 0.846, 0.9201], ["O", 0.1419, 0.3249, 0.5916], ["Ta", 0.6505, 0.2224, 0.7435], ["Ta", 0.9974, 0.2073, 0.6208], ["Ba", 0.5531, 0.0123, 0.6829], ["O", 0.976, 0.0029, 0.9656], ["Ba", 0.3105, 0.6253, 0.85], ["Ta", 0.8721, 0.78, 0.8039], ["Ba", 0.0425, 0.1486, 0.798], ["O", 0.8589, 0.6584, 0.9657], ["O", 0.3304, 0.1695, 0.9659], ["O", 0.512, 0.0118, 0.5896], ["O", 0.8219, 0.0435, 0.6359], ["O", 0.1598, 0.6504, 0.9069], ["O", 0.8477, 0.8895, 0.7775], ["Ba", 0.0197, 0.4604, 0.9471], ["O", 0.5153, 0.7791, 0.705], ["O", 0.0884, 0.6528, 0.6945], ["Ba", 0.1209, 0.6448, 0.6232], ["O", 0.2616, 0.3556, 0.7576], ["Ba", 0.819, 0.2046, 0.8801], ["O", 0.9693, 0.1584, 0.9165], ["O", 0.0002, 0.0227, 0.5937]]}, "structure_after_r2scan": {"lattice_angstrom": [[9.228, 5.328, 0.0], [-9.228, 5.328, 0.0], [0.0, 0.0, 49.192]], "sites_fractional": [["Si", 0.9918, 0.4934, 0.5573], ["Si", 0.1647, 0.8344, 0.5586], ["Si", 0.0006, 0.0047, 0.5594], ["Si", 0.1666, 0.333, 0.5578], ["Si", 0.3283, 0.6649, 0.5589], ["Si", 0.3396, 0.1705, 0.558], ["Si", 0.5046, 0.5046, 0.5581], ["Si", 0.6662, 0.8373, 0.5578], ["Si", 0.4958, 0.997, 0.5565], ["Si", 0.6662, 0.3339, 0.5462], ["Si", 0.8329, 0.6685, 0.5587], ["Si", 0.8352, 0.1674, 0.5576], ["C", 0.1615, 0.6645, 0.5453], ["C", 0.3325, 0.0006, 0.5446], ["C", 0.1695, 0.1677, 0.5454], ["C", 0.334, 0.5001, 0.5455], ["C", 0.497, 0.8317, 0.5446], ["C", 0.5006, 0.3368, 0.5431], ["C", 0.6682, 0.6709, 0.545], ["C", 0.834, 0.002, 0.5446], ["C", 0.6666, 0.1654, 0.5441], ["C", 0.8322, 0.5026, 0.5431], ["C", 0.9988, 0.836, 0.5458], ["C", 0.9998, 0.3321, 0.5443], ["Si", 0.166, 0.6661, 0.5068], ["Si", 0.332, 0.9991, 0.5064], ["Si", 0.1666, 0.166, 0.5068], ["Si", 0.3335, 0.5004, 0.5068], ["Si", 0.4985, 0.8319, 0.5064], ["Si", 0.4988, 0.3341, 0.5047], ["Si", 0.6671, 0.6683, 0.5066], ["Si", 0.8343, 0.0003, 0.5064], ["Si", 0.6668, 0.1651, 0.5049], ["Si", 0.8343, 0.5021, 0.5047], ["Si", 0.9994, 0.8344, 0.507], ["Si", 0.0007, 0.3329, 0.5062], ["C", 0.1667, 0.5, 0.4932], ["C", 0.3333, 0.8333, 0.4932], ["C", 0.1667, 1.0, 0.4932], ["C", 0.3333, 0.3333, 0.4932], ["C", 0.5, 0.6667, 0.4932], ["C", 0.5, 0.1667, 0.4932], ["C", 0.6667, 0.5, 0.4932], ["C", 0.8333, 0.8333, 0.4932], ["C", 0.6667, 1.0, 0.4932], ["C", 0.8333, 0.3333, 0.4932], ["C", 0.0, 0.6667, 0.4932], ["C", 0.0, 0.1667, 0.4932], ["Si", 0.1667, 0.5, 0.4547], ["Si", 0.3333, 0.8333, 0.4547], ["Si", 0.1667, 1.0, 0.4547], ["Si", 0.3333, 0.3333, 0.4547], ["Si", 0.5, 0.6667, 0.4547], ["Si", 0.5, 0.1667, 0.4547], ["Si", 0.6667, 0.5, 0.4547], ["Si", 0.8333, 0.8333, 0.4547], ["Si", 0.6667, 1.0, 0.4547], ["Si", 0.8333, 0.3333, 0.4547], ["Si", 0.0, 0.6667, 0.4547], ["Si", 0.0, 0.1667, 0.4547], ["C", 0.1667, 0.6667, 0.4419], ["C", 0.3333, 0.0, 0.4419], ["C", 0.1667, 0.1667, 0.4419], ["C", 0.3333, 0.5, 0.4419], ["C", 0.5, 0.8333, 0.4419], ["C", 0.5, 0.3333, 0.4419], ["C", 0.6667, 0.6667, 0.4419], ["C", 0.8333, 0.0, 0.4419], ["C", 0.6667, 0.1667, 0.4419], ["C", 0.8333, 0.5, 0.4419], ["C", 0.0, 0.8333, 0.4419], ["C", 0.0, 0.3333, 0.4419], ["Si", 0.1667, 0.6667, 0.4035], ["Si", 0.3333, 0.0, 0.4035], ["Si", 0.1667, 0.1667, 0.4035], ["Si", 0.3333, 0.5, 0.4035], ["Si", 0.5, 0.8333, 0.4035], ["Si", 0.5, 0.3333, 0.4035], ["Si", 0.6667, 0.6667, 0.4035], ["Si", 0.8333, 0.0, 0.4035], ["Si", 0.6667, 0.1667, 0.4035], ["Si", 0.8333, 0.5, 0.4035], ["Si", 0.0, 0.8333, 0.4035], ["Si", 0.0, 0.3333, 0.4035], ["C", 1.0, 0.5, 0.3908], ["C", 0.1667, 0.8333, 0.3908], ["C", 0.0, 0.0, 0.3908], ["C", 0.1667, 0.3333, 0.3908], ["C", 0.3333, 0.6667, 0.3908], ["C", 0.3333, 0.1667, 0.3908], ["C", 0.5, 0.5, 0.3908], ["C", 0.6667, 0.8333, 0.3908], ["C", 0.5, 1.0, 0.3908], ["C", 0.6667, 0.3333, 0.3908], ["C", 0.8333, 0.6667, 0.3908], ["C", 0.8333, 0.1667, 0.3908], ["Si", 1.0, 0.5, 0.3523], ["Si", 0.1667, 0.8333, 0.3523], ["Si", 0.0, 0.0, 0.3523], ["Si", 0.1667, 0.3333, 0.3523], ["Si", 0.3333, 0.6667, 0.3523], ["Si", 0.3333, 0.1667, 0.3523], ["Si", 0.5, 0.5, 0.3523], ["Si", 0.6667, 0.8333, 0.3523], ["Si", 0.5, 1.0, 0.3523], ["Si", 0.6667, 0.3333, 0.3523], ["Si", 0.8333, 0.6667, 0.3523], ["Si", 0.8333, 0.1667, 0.3523], ["C", 0.1667, 0.6667, 0.3395], ["C", 0.3333, 0.0, 0.3395], ["C", 0.1667, 0.1667, 0.3395], ["C", 0.3333, 0.5, 0.3395], ["C", 0.5, 0.8333, 0.3395], ["C", 0.5, 0.3333, 0.3395], ["C", 0.6667, 0.6667, 0.3395], ["C", 0.8333, 0.0, 0.3395], ["C", 0.6667, 0.1667, 0.3395], ["C", 0.8333, 0.5, 0.3395], ["C", 0.0, 0.8333, 0.3395], ["C", 0.0, 0.3333, 0.3395], ["H", 0.1667, 0.6667, 0.3178], ["H", 0.3333, 0.0, 0.3178], ["H", 0.1667, 0.1667, 0.3178], ["H", 0.3333, 0.5, 0.3178], ["H", 0.5, 0.8333, 0.3178], ["H", 0.5, 0.3333, 0.3178], ["H", 0.6667, 0.6667, 0.3178], ["H", 0.8333, 0.0, 0.3178], ["H", 0.6667, 0.1667, 0.3178], ["H", 0.8333, 0.5, 0.3178], ["H", 0.0, 0.8333, 0.3178], ["H", 0.0, 0.3333, 0.3178], ["Si", 0.9985, 0.5009, 0.0092], ["Si", 0.1662, 0.834, 0.9988], ["Si", 0.997, 0.0001, 0.9978], ["Si", 0.1697, 0.3352, 0.9985], ["Si", 0.3287, 0.6631, 0.9988], ["Si", 0.3342, 0.1706, 0.9983], ["Si", 0.4999, 0.5013, 0.9968], ["Si", 0.6688, 0.8348, 0.9997], ["Si", 0.4992, 0.9979, 0.0084], ["Si", 0.6646, 0.3303, 0.998], ["Si", 0.8363, 0.6669, 0.9976], ["Si", 0.8299, 0.1601, 0.0001], ["C", 0.1662, 0.6681, 0.0134], ["C", 0.3328, 0.0012, 0.0127], ["C", 0.1654, 0.1661, 0.0115], ["C", 0.3342, 0.5006, 0.0121], ["C", 0.498, 0.8297, 0.0129], ["C", 0.5013, 0.335, 0.0115], ["C", 0.6681, 0.6667, 0.0112], ["C", 0.8335, 0.9992, 0.0133], ["C", 0.6668, 0.1662, 0.013], ["C", 0.8296, 0.4979, 0.0128], ["C", 0.0003, 0.8346, 0.0115], ["C", 0.9982, 0.3317, 0.0124], ["Si", 0.167, 0.6674, 0.0519], ["Si", 0.3324, 0.0008, 0.0516], ["Si", 0.1669, 0.1668, 0.0501], ["Si", 0.3341, 0.4996, 0.0503], ["Si", 0.4999, 0.8315, 0.0517], ["Si", 0.4999, 0.3342, 0.05], ["Si", 0.6674, 0.6668, 0.05], ["Si", 0.8338, 0.9992, 0.051], ["Si", 0.6668, 0.1671, 0.0519], ["Si", 0.8313, 0.5, 0.0517], ["Si", 0.9994, 0.8339, 0.0501], ["Si", 0.0002, 0.332, 0.0517], ["C", 0.1667, 0.5, 0.0639], ["C", 0.3333, 0.8333, 0.0639], ["C", 0.1667, 1.0, 0.0639], ["C", 0.3333, 0.3333, 0.0639], ["C", 0.5, 0.6667, 0.0639], ["C", 0.5, 0.1667, 0.0639], ["C", 0.6667, 0.5, 0.0639], ["C", 0.8333, 0.8333, 0.0639], ["C", 0.6667, 1.0, 0.0639], ["C", 0.8333, 0.3333, 0.0639], ["C", 0.0, 0.6667, 0.0639], ["C", 0.0, 0.1667, 0.0639], ["Si", 0.1667, 0.5, 0.1024], ["Si", 0.3333, 0.8333, 0.1024], ["Si", 0.1667, 1.0, 0.1024], ["Si", 0.3333, 0.3333, 0.1024], ["Si", 0.5, 0.6667, 0.1024], ["Si", 0.5, 0.1667, 0.1024], ["Si", 0.6667, 0.5, 0.1024], ["Si", 0.8333, 0.8333, 0.1024], ["Si", 0.6667, 1.0, 0.1024], ["Si", 0.8333, 0.3333, 0.1024], ["Si", 0.0, 0.6667, 0.1024], ["Si", 0.0, 0.1667, 0.1024], ["C", 0.1667, 0.6667, 0.1152], ["C", 0.3333, 0.0, 0.1152], ["C", 0.1667, 0.1667, 0.1152], ["C", 0.3333, 0.5, 0.1152], ["C", 0.5, 0.8333, 0.1152], ["C", 0.5, 0.3333, 0.1152], ["C", 0.6667, 0.6667, 0.1152], ["C", 0.8333, 0.0, 0.1152], ["C", 0.6667, 0.1667, 0.1152], ["C", 0.8333, 0.5, 0.1152], ["C", 0.0, 0.8333, 0.1152], ["C", 0.0, 0.3333, 0.1152], ["Si", 0.1667, 0.6667, 0.1536], ["Si", 0.3333, 0.0, 0.1536], ["Si", 0.1667, 0.1667, 0.1536], ["Si", 0.3333, 0.5, 0.1536], ["Si", 0.5, 0.8333, 0.1536], ["Si", 0.5, 0.3333, 0.1536], ["Si", 0.6667, 0.6667, 0.1536], ["Si", 0.8333, 0.0, 0.1536], ["Si", 0.6667, 0.1667, 0.1536], ["Si", 0.8333, 0.5, 0.1536], ["Si", 0.0, 0.8333, 0.1536], ["Si", 0.0, 0.3333, 0.1536], ["C", 1.0, 0.5, 0.1662], ["C", 0.1667, 0.8333, 0.1662], ["C", 0.0, 0.0, 0.1662], ["C", 0.1667, 0.3333, 0.1662], ["C", 0.3333, 0.6667, 0.1662], ["C", 0.3333, 0.1667, 0.1662], ["C", 0.5, 0.5, 0.1662], ["C", 0.6667, 0.8333, 0.1662], ["C", 0.5, 1.0, 0.1662], ["C", 0.6667, 0.3333, 0.1662], ["C", 0.8333, 0.6667, 0.1662], ["C", 0.8333, 0.1667, 0.1662], ["Si", 1.0, 0.5, 0.2047], ["Si", 0.1667, 0.8333, 0.2047], ["Si", 0.0, 0.0, 0.2047], ["Si", 0.1667, 0.3333, 0.2047], ["Si", 0.3333, 0.6667, 0.2047], ["Si", 0.3333, 0.1667, 0.2047], ["Si", 0.5, 0.5, 0.2047], ["Si", 0.6667, 0.8333, 0.2047], ["Si", 0.5, 1.0, 0.2047], ["Si", 0.6667, 0.3333, 0.2047], ["Si", 0.8333, 0.6667, 0.2047], ["Si", 0.8333, 0.1667, 0.2047], ["C", 0.1667, 0.6667, 0.2176], ["C", 0.3333, 0.0, 0.2176], ["C", 0.1667, 0.1667, 0.2176], ["C", 0.3333, 0.5, 0.2176], ["C", 0.5, 0.8333, 0.2176], ["C", 0.5, 0.3333, 0.2176], ["C", 0.6667, 0.6667, 0.2176], ["C", 0.8333, 0.0, 0.2176], ["C", 0.6667, 0.1667, 0.2176], ["C", 0.8333, 0.5, 0.2176], ["C", 0.0, 0.8333, 0.2176], ["C", 0.0, 0.3333, 0.2176], ["H", 0.1667, 0.6667, 0.2393], ["H", 0.3333, 0.0, 0.2393], ["H", 0.1667, 0.1667, 0.2393], ["H", 0.3333, 0.5, 0.2393], ["H", 0.5, 0.8333, 0.2393], ["H", 0.5, 0.3333, 0.2393], ["H", 0.6667, 0.6667, 0.2393], ["H", 0.8333, 0.0, 0.2393], ["H", 0.6667, 0.1667, 0.2393], ["H", 0.8333, 0.5, 0.2393], ["H", 0.0, 0.8333, 0.2393], ["H", 0.0, 0.3333, 0.2393], ["Ba", 0.3103, 0.1774, 0.7155], ["O", 0.1846, 0.8405, 0.9667], ["Ba", 0.4267, 0.0176, 0.9409], ["O", 0.8903, 0.6553, 0.8873], ["O", 0.9487, 0.4659, 0.589], ["O", 0.49, 0.8636, 0.8381], ["Ba", 0.0499, 0.3584, 0.6921], ["O", 0.2758, 0.052, 0.8019], ["O", 0.6079, 0.1826, 0.8307], ["O", 0.4793, 0.1103, 0.7387], ["O", 0.7642, 0.2992, 0.7141], ["O", 0.744, 0.3188, 0.7711], ["O", 0.8399, 0.3949, 0.903], ["O", 0.8103, 0.0813, 0.8231], ["O", 0.7307, 0.5793, 0.816], ["Ba", 0.668, 0.3753, 0.6097], ["O", 0.635, 0.5437, 0.7234], ["O", 0.0359, 0.8057, 0.6592], ["O", 0.7436, 0.049, 0.7343], ["O", 0.3788, 0.1958, 0.5898], ["Ta", 0.2349, 0.4521, 0.7685], ["O", 0.4992, 0.504, 0.964], ["O", 0.6169, 0.1346, 0.6372], ["O", 0.6786, 0.3219, 0.9657], ["O", 0.3408, 0.4183, 0.6945], ["Ta", 0.6171, 0.0252, 0.8176], ["O", 0.6113, 0.563, 0.6602], ["Ba", 0.9307, 0.4104, 0.8119], ["O", 0.0019, 0.3936, 0.8612], ["O", 0.1387, 0.1644, 0.6419], ["Ba", 0.6425, 0.7965, 0.7526], ["O", 0.1596, 0.3399, 0.9661], ["Ta", 0.5365, 0.5658, 0.6942], ["O", 0.3732, 0.6471, 0.768], ["O", 0.668, 0.8519, 0.9671], ["O", 0.6504, 0.9967, 0.9214], ["Ba", 0.5038, 0.2945, 0.7943], ["Ta", 0.8109, 0.9997, 0.9387], ["Ta", 0.6463, 0.0019, 0.616], ["O", 0.0458, 0.3604, 0.6401], ["O", 0.9814, 0.874, 0.8326], ["Ta", 0.9925, 0.5517, 0.8804], ["O", 0.8305, 0.65, 0.5913], ["O", 0.1004, 0.8735, 0.7218], ["O", 0.6677, 0.8544, 0.5908], ["O", 0.1748, 0.4031, 0.8046], ["O", 0.4721, 0.5585, 0.8846], ["O", 0.083, 0.6598, 0.8469], ["Ba", 0.4743, 0.6871, 0.9296], ["O", 0.5428, 0.8442, 0.639], ["O", 0.8258, 0.1611, 0.5911], ["Ba", 0.2848, 0.87, 0.769], ["O", 0.1675, 0.8403, 0.5913], ["O", 0.328, 0.954, 0.6814], ["Ba", 0.8163, 0.7987, 0.6288], ["O", 0.0748, 0.4199, 0.7489], ["Ba", 0.0316, 0.8361, 0.9282], ["Ba", 0.3781, 0.524, 0.6254], ["O", 0.0149, 0.6655, 0.7865], ["Ba", 0.2806, 0.0302, 0.6267], ["Ta", 0.1402, 0.8102, 0.6893], ["Ba", 0.2471, 0.9394, 0.8534], ["Ba", 0.6756, 0.4876, 0.9291], ["Ba", 0.8853, 0.5561, 0.7365], ["O", 0.5204, 0.4983, 0.5906], ["Ba", 0.7246, 0.7322, 0.867], ["O", 0.3171, 0.6714, 0.9668], ["O", 0.317, 0.657, 0.5915], ["Ba", 0.2376, 0.2444, 0.9268], ["O", 0.8267, 0.1537, 0.9673], ["O", 0.2768, 0.0384, 0.9038], ["O", 0.5724, 0.0013, 0.7805], ["O", 0.789, 0.8401, 0.9177], ["O", 0.1537, 0.3254, 0.5912], ["Ta", 0.6782, 0.1766, 0.7435], ["Ta", 0.0183, 0.1958, 0.6199], ["Ba", 0.5901, 0.991, 0.6823], ["O", 0.9768, 0.9977, 0.9647], ["Ba", 0.2965, 0.5724, 0.8518], ["Ta", 0.9064, 0.7335, 0.8053], ["Ba", 0.0599, 0.099, 0.7994], ["O", 0.8478, 0.6508, 0.9654], ["O", 0.3365, 0.1653, 0.9657], ["O", 0.5116, 0.0061, 0.5895], ["O", 0.8323, 0.0523, 0.6367], ["O", 0.1474, 0.6229, 0.9039], ["O", 0.8728, 0.836, 0.7788], ["Ba", 0.9883, 0.4135, 0.9456], ["O", 0.5515, 0.7424, 0.7016], ["O", 0.1017, 0.6212, 0.6951], ["Ba", 0.104, 0.6291, 0.6217], ["O", 0.2911, 0.3148, 0.76], ["Ba", 0.7891, 0.1662, 0.8797], ["O", 0.956, 0.1551, 0.9179], ["O", 0.9999, 0.0232, 0.5927]]}, "definitions": "The barrier for holes is the channel's valence edge less the insulator's, and that for electrons is the insulator's conduction edge less the channel's. By our own rule, the glass's valence edge passes over one filled level for every 20 anions, which in oxides usually puts it 0.2 to 0.7 eV under the highest, and with nitrogen can put it further. Its conduction edge passes over up to as many empty levels that are spread over fewer than ten atoms.", "run_times": ["r²SCAN and HSE06 on the channel's crystal (8 atoms): 8 s on 16 vCPUs (Intel Xeon).", "melt, quench and vibrations of the glass with PET-MAD, 6 runs (98 atoms): 1,213 to 2,174 s each on 4 vCPUs (AMD EPYC, Intel Xeon).", "r²SCAN relaxation of the glass in the DFT code, 6 runs (98 atoms): 298 to 1,382 s each on 16 vCPUs (Intel Xeon).", "levels of the glass in the DFT code, once with HSE06 and twice with dielectric-dependent PBE0, 6 runs (98 atoms): 363 to 659 s each on 16 vCPUs (AMD EPYC, Intel Xeon).", "melt and quench of the insulator on the channel with PET-MAD, 10 runs (263 atoms): 556 to 2,105 s each on 16 vCPUs (AMD EPYC, Intel Xeon).", "r²SCAN relaxation of the stack in the DFT code, 10 runs (359 atoms): 225 to 705 s each on 16 vCPUs (Intel Xeon)."]}